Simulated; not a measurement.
{"material": "amorphous Si₇₆H₂₄ at 2.129 g/cm³", "nominal_atomic_percent": {"H": 24.0, "Si": 76.0}, "how_its_cells_were_made": "Learned potentials (NEPs) cooled 6 melts of about 118 atoms (starting temperature 1900 to 2200 K) at 4.6 to 290 K/ps, at the stated density. Of several coolings of each, the amorphous one of lowest energy was annealed by the learned potential PET-MAD. The amorphous ones were 6 from NEP89. VASP, in r²SCAN+rVV10 without spin, then relaxed each glass's atoms at 0 K. Springs hindered gas molecules from forming while it was hot. The density is an input. So fast a quench leaves far more dangling bonds than a real film has, and the composition may really crystallise or unmix.", "cell": "Number 2 of 6. One cell's values scatter about the glass's.", "atoms_in_the_cell": {"H": 28, "Si": 89}, "structure": {"method": "A learned potential's quench, last relaxed in r²SCAN+rVV10 by our DFT code.", "cubic_cell_side_angstrom": 12.539, "positions_angstrom": {"H": [[8.31, 10.81, 4.4], [5.98, 0.06, 7.5], [7.85, 1.95, 5.72], [10.5, 5.44, 4.25], [7.8, 8.95, 1.76], [9.56, 1.5, 1.03], [7.05, 10.0, 0.1], [10.59, 0.44, 10.74], [11.06, 0.24, 2.2], [6.04, 10.62, 7.67], [9.14, 11.75, 1.21], [5.55, 10.45, 2.38], [2.35, 1.83, 5.67], [5.32, 12.33, 11.01], [7.63, 12.13, 10.67], [5.22, 9.92, 4.71], [11.38, 0.44, 7.37], [9.44, 10.92, 11.41], [6.93, 7.3, 0.1], [0.82, 11.9, 1.61], [4.31, 10.65, 8.89], [4.72, 12.13, 6.22], [7.32, 12.17, 0.78], [8.96, 0.24, 8.76], [10.6, 11.5, 3.92], [3.21, 10.26, 6.32], [9.79, 10.44, 8.45], [7.17, 0.59, 4.24]], "Si": [[7.38, 3.7, 3.04], [7.85, 4.64, 9.76], [0.82, 1.4, 11.7], [12.33, 2.91, 0.5], [11.84, 8.1, 8.23], [7.72, 8.03, 2.95], [3.67, 3.73, 4.82], [1.41, 6.25, 6.17], [0.09, 6.58, 9.86], [1.29, 11.19, 9.0], [5.77, 9.53, 12.02], [1.93, 0.94, 8.64], [6.57, 8.4, 10.06], [6.16, 1.29, 8.33], [10.63, 11.79, 1.19], [12.07, 0.82, 6.1], [3.67, 5.53, 3.28], [3.96, 4.47, 1.26], [11.07, 7.64, 2.26], [4.42, 8.66, 4.62], [8.89, 8.2, 10.34], [3.08, 2.38, 1.8], [8.08, 8.5, 6.73], [10.87, 4.15, 7.64], [4.89, 5.68, 7.74], [9.62, 4.07, 2.45], [1.82, 0.64, 6.41], [0.53, 2.48, 9.69], [2.85, 4.65, 11.71], [2.24, 9.01, 3.7], [7.16, 2.74, 6.78], [4.25, 1.78, 3.7], [6.69, 5.48, 4.43], [2.42, 7.82, 7.68], [5.58, 4.26, 6.03], [5.93, 6.05, 9.87], [0.93, 9.45, 0.08], [11.81, 3.88, 3.59], [0.58, 5.18, 0.23], [10.29, 9.68, 11.42], [7.94, 0.73, 9.76], [11.33, 9.54, 0.99], [8.19, 6.28, 6.07], [4.29, 11.5, 11.72], [0.89, 9.54, 7.33], [10.32, 6.53, 5.26], [9.14, 6.36, 2.09], [11.31, 5.12, 11.07], [2.92, 8.05, 10.01], [9.91, 2.84, 0.44], [4.01, 2.08, 8.99], [12.45, 10.49, 10.76], [1.82, 3.97, 6.21], [2.99, 0.99, 12.4], [6.52, 1.52, 3.27], [6.33, 2.39, 12.17], [3.4, 11.62, 5.75], [0.12, 5.87, 2.48], [11.96, 11.79, 4.44], [0.78, 2.39, 2.51], [1.78, 6.75, 3.87], [3.26, 10.37, 9.92], [6.32, 4.27, 0.99], [12.1, 3.18, 5.86], [9.19, 6.02, 11.02], [4.14, 6.58, 11.35], [4.56, 7.96, 0.77], [0.33, 9.72, 5.04], [5.44, 7.24, 3.06], [8.54, 2.66, 10.91], [8.65, 9.37, 4.64], [3.14, 4.14, 8.13], [1.53, 4.62, 9.7], [2.88, 9.55, 1.45], [4.53, 11.39, 1.78], [3.21, 12.24, 3.55], [0.96, 0.09, 2.91], [7.74, 6.05, 0.28], [11.77, 6.2, 6.95], [1.3, 7.4, 11.63], [10.86, 8.58, 4.38], [6.17, 9.16, 7.87], [4.15, 2.64, 11.23], [4.54, 7.85, 6.84], [10.85, 3.17, 9.77], [8.55, 4.46, 7.52], [9.71, 8.95, 8.33], [11.6, 12.44, 11.69], [6.23, 0.57, 1.16]]}}, "density": {"method": "It's an input.", "g_per_cm3": 2.13}, "pressure": {"method": "The static pressure at that density, in r²SCAN+rVV10 by our DFT code.", "known_error": "It was within 1.5 GPa of VASP's in 19 films. It depends on the quench, and isn't a prediction of a deposited film's stress.", "gpa": 1.7}, "thermal_conductivity": {"method": "Calculated by the harmonic theory of Allen and Feldman, in r²SCAN+rVV10 without spin, by our plane-wave PAW DFT code. That relaxed the cell's atoms again at its volume, to 0.003 eV/Å, and found its force constants by perturbation theory, at 500 eV and the k-point (¼, ¼, ¼). They were interpolated to 4×4×4 wavevectors. The long-ranged forces of the Born charges are left out in this cell, where the filled and empty levels at that k-point, which may be a defect's, lie within 0.5 eV, and the levels there are smeared by 0.05 eV. A mode's diffusivity sums its couplings to the others by the heat flux, and we gave that sum's delta function a Gaussian's standard deviation of 1.1 meV, which is four spacings of the lower half of the modes. The modes have Bose–Einstein statistics, and the structure is frozen at every temperature. Anharmonicity, the long free paths of sound waves, any electrons' heat and a film's interfaces are left out.", "known_error": "It failed its check, and can read far too low. For 17 films of silicon nitride, silicon and carbon at room temperature, it gave a median 0.7 of the measured value, and 0.4 to 1.0 for eight in ten. It told them apart no better than one constant does. Hydrogenated silicon came out at a third of the measured value, and a bulk diamond-like carbon at under a tenth. Three carbon films read 0.8 to 1.5 at room temperature, and 0.4 to 0.9 at 100 K.", "at_300_k_w_per_m_k": 0.541, "along_x_y_and_z_at_300_k_w_per_m_k": [0.582, 0.452, 0.588], "by_temperature_w_per_m_k": {"100 K": 0.337, "150 K": 0.432, "200 K": 0.486, "250 K": 0.519, "300 K": 0.541, "400 K": 0.564, "500 K": 0.576, "600 K": 0.583}}, "run_times": ["r²SCAN+rVV10 relaxation, perturbation theory and Allen–Feldman sums in our DFT code (117 atoms): 1,915 s on 16 vCPUs (AMD EPYC)."]}